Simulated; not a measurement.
{"material": "amorphous Sb₃₂Ag₅Se₆₃", "nominal_atomic_percent": {"Ag": 5.0, "Sb": 32.0, "Se": 63.0}, "how_its_cells_were_made": "The learned potential PET-MAD-S 1.6 cooled 6 melts of about 100 atoms (starting temperature 1100 to 1300 K) at 8.7 to 9.9 K/ps, under 1 GPa and with its pressure corrected to DFT's, to 45% of their starting temperature, and then to 300 K in a few ps. VASP, in r²SCAN+rVV10 without spin, then relaxed each glass's atoms and volume at 0 K. The melts were cooled under a load, which was chosen to bring six trial glasses near their measured densities. So fast a quench leaves more disorder than a real glass has, and the composition may really crystallise or unmix.", "cells": 6, "density": {"method": "The volume that VASP's r²SCAN+rVV10 gave after the learned potential's quench.", "known_error": "It was about 4% under the measured density in 32 chalcogenide glasses and films.", "g_per_cm3": 5.29}, "thermal_conductivity": {"method": "Calculated by the harmonic theory of Allen and Feldman, in r²SCAN+rVV10 without spin, by our plane-wave PAW DFT code. That relaxed each cell's atoms again at its volume, to 0.003 eV/Å, and found its force constants by perturbation theory, at 420 eV and Γ. They were interpolated to 4×4×4 wavevectors. The long-ranged forces of the Born charges are left out in every cell, where the filled and empty levels at that k-point, which may be a defect's, lie within 0.5 eV, and the levels there are smeared by 0.05 eV. A mode's diffusivity sums its couplings to the others by the heat flux, and we gave that sum's delta function a Gaussian's standard deviation of 0.32 to 0.34 meV, which is four spacings of the lower half of the modes. The modes have Bose–Einstein statistics, and the structure is frozen at every temperature. Anharmonicity, the long free paths of sound waves, any electrons' heat and a film's interfaces are left out.", "known_error": "It usually reads low, and it failed its check on changes. For about 35 chalcogenide glasses and films at room temperature, it gave a median of about 0.75 of the measured value, and 0.6 to 1.15 for eight in ten. Most bulk selenides read about 0.7, as did Ge₂Sb₂Te₅, the best-measured film, while one laboratory's films and two Te-rich glasses mostly read high. It followed the changes among bulk Ge–Ga–Se glasses, but among like tellurides it did worse than assuming none. Other temperatures are unchecked, and many such glasses soften or crystallise below 600 K.", "numerical_tests": "In tests on about ten chalcogenide cells, another k-point moved the value at 300 K by up to 4%, and the recommended 500 eV by about 1% at most. Leaving out the Born charges' forces lowered it by 2 to 6%. VASP's force constants, with our own sum, gave 7% more in one cell. Twice the atoms moved GeSe₂'s by −1 ± 3%.", "cautions": ["Some of these results are doubtful; see the notes after them."], "at_300_k_w_per_m_k": 0.174, "its_standard_error_over_the_cells": 0.005, "by_cell_at_300_k_w_per_m_k": {"1": 0.171, "2": 0.167, "3": 0.164, "4": 0.181, "5": 0.168, "6": 0.194}, "thermal_diffusivity_at_300_k_mm2_per_s": 0.128, "by_temperature_w_per_m_k": {"100 K": 0.158, "150 K": 0.168, "200 K": 0.171, "250 K": 0.173, "300 K": 0.174, "400 K": 0.175, "500 K": 0.176, "600 K": 0.176}, "notes_on_the_results": {"cautions": ["In cells 4, 5 and 6, some interpolated modes away from Γ are imaginary, and are left out."]}}, "minimum_thermal_conductivity": {"method": "Cahill and Pohl's formula, for comparison, with the speeds of sound from Voigt's averages of VASP's r²SCAN+rVV10 elastic constants. For those a learned potential proposed how the ions follow a strain.", "known_error": "It reads high. For about 35 chalcogenides, the value at 300 K was a median 1.3 times the measured one, and 1.1 to 2.1 for eight in ten. Such cells' Young's moduli average about 14% under the measured ones, so the speeds are probably a little low.", "longitudinal_and_transverse_speeds_km_per_s": [2.34, 1.25], "at_300_k_w_per_m_k": 0.28, "at_high_temperature_w_per_m_k": 0.28}, "thermodynamics": {"method": "Our harmonic sums over the same r²SCAN+rVV10 modes of our DFT code, at constant volume.", "known_error": "They weren't checked against measurements. They leave out anharmonicity, expansion, the glass transition and the configurational entropy.", "heat_capacity_j_per_g_k": {"100 K": 0.205, "150 K": 0.233, "200 K": 0.246, "250 K": 0.252, "300 K": 0.256, "400 K": 0.26, "500 K": 0.262, "600 K": 0.263}, "vibrational_entropy_at_300_k_j_per_k_and_mole_of_atoms": 45.4, "zero_point_energy_mev_per_atom": 21.5}, "vibrations": {"method": "Our sums over the same harmonic r²SCAN+rVV10 modes and Allen–Feldman diffusivities of our DFT code, with the cells pooled. A participation ratio is 1 where all atoms share a mode's energy equally.", "known_error": "They weren't checked against measurements. In four cells of various glasses, VASP's wavenumbers agreed within about 5 cm⁻¹ (root mean square). So small a cell describes the lowest band poorly, and overstates a localised mode's participation ratio.", "columns": ["per cent of the modes", "their mean diffusivity in mm²/s", "per cent of the conductivity at 300 K", "their mean participation ratio at Γ"], "by_wavenumber_per_cm": {"0 to 20": [3.0, 0.49, 12.0, 0.3], "20 to 40": [10.3, 0.277, 23.0, 0.44], "40 to 60": [12.9, 0.201, 20.8, 0.48], "60 to 80": [12.3, 0.155, 15.3, 0.46], "80 to 100": [11.0, 0.12, 10.5, 0.42], "100 to 120": [8.5, 0.083, 5.6, 0.31], "120 to 140": [5.4, 0.056, 2.3, 0.18], "140 to 160": [5.2, 0.047, 1.9, 0.15], "160 to 180": [7.1, 0.049, 2.7, 0.2], "180 to 200": [8.7, 0.049, 3.2, 0.24], "200 to 220": [8.7, 0.038, 2.4, 0.21], "220 to 240": [4.2, 0.015, 0.5, 0.1], "240 to 260": [1.9, 0.002, 0.0, 0.03], "260 to 280": [0.7, 0.0, 0.0, 0.02], "280 to 300": [0.1, 0.0, 0.0, 0.02]}}, "run_times": ["r²SCAN+rVV10 relaxation, perturbation theory and Allen–Feldman sums in our DFT code, 6 runs (97 to 103 atoms): 3,285 to 4,241 s each on 16 vCPUs (AMD EPYC)."]}